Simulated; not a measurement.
{"formula": "Na2CoSi4O10", "space_group": "P-1", "property": "band gap", "method": {"name": "HSE06, without phonons or spin–orbit coupling", "program": "dft", "known_error": "In our tests on 44 magnetic insulators of 3d metals, HSE06 missed the measured gap, mostly an edge of absorption, by 0.7 eV on average, and was usually too wide."}, "notes": ["The least direct gap is taken within one spin.", "Excitations within a partly filled d shell can absorb light far below this gap.", "Coordinates of k are in the reciprocal axes of the conventional cell.", "The remaining notes are on the crystal's structure and ground state.", "r²SCAN+U can choose the wrong magnetic order, or give one to a crystal that really has none."], "caution": "The crystal's structure or ground state is in some doubt; see the notes after the results.", "values": {"band_gap_eV": 4.51, "gap_type": "indirect, but nearly direct", "valence_top_at": "zone-boundary point k = (0.5, −0.5, 0)", "conduction_bottom_at": "Γ", "least_direct_gap_eV": 4.53, "least_direct_gap_at": "Γ", "sizes_of_the_largest_moments_within_atomic_spheres_μB": {"Co": 2.6}}, "structure": {"cell": {"a": 6.948, "b": 7.682, "c": 9.789, "alpha": 101.34, "beta": 102.72, "gamma": 115.47}, "sites": [["Na", "2i", 0.1602, 0.258, 0.478], ["Na", "2i", 0.2366, 0.7742, 0.9213], ["Co", "2i", 0.2554, 0.1919, 0.0788], ["Si", "2i", 0.1087, 0.8638, 0.2404], ["Si", "2i", 0.262, 0.5637, 0.305], ["Si", "2i", 0.3098, 0.1192, 0.7464], ["Si", "2i", 0.4066, 0.7864, 0.6391], ["O", "2i", 0.0675, 0.8937, 0.0823], ["O", "2i", 0.0741, 0.125, 0.6822], ["O", "2i", 0.0963, 0.6445, 0.2296], ["O", "2i", 0.1549, 0.3265, 0.2268], ["O", "2i", 0.2475, 0.895, 0.6378], ["O", "2i", 0.2854, 0.5996, 0.4808], ["O", "2i", 0.3503, 0.046, 0.3647], ["O", "2i", 0.3869, 0.1427, 0.9162], ["O", "2i", 0.4346, 0.7091, 0.7758], ["O", "2i", 0.4844, 0.2949, 0.6959]], "relaxed_in": "r²SCAN+U (U = 2.3 eV on Co)", "starting_structure": "a calculated one from the Materials Project"}, "ground_state": {"method": "r²SCAN+U", "program": "dft", "energy_above_hull_meV_per_atom": 0, "band_gap_eV": 3.68, "magnetic_order": "ferromagnetic", "kind_of_order_is_decided_in_this_method": false}, "notes_on_the_results": {"notes": ["Both edges belong to the minority spin.", "The remaining notes are on the crystal's structure and ground state.", "The magnetic order is undecided, since the lowest states are too close to rank with confidence."]}, "run_times": {"this_property": ["HSE06 single point with band energies (34 atoms, 18 k-points, bands at 6 k-points, spin-polarised): 2.3 min on 16 vCPUs (Intel Xeon)."]}}